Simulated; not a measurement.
{"formula": "HgSnS", "space_group": "Cmcm", "property": "lattice thermal conductivity", "of": {"temperature_K": 300}, "method": {"name": "harmonic phonons by finite displacements in r²SCAN+rVV10", "program": "Our DFT code for the forces and phonopy 4.13 for the interpolation, with our own scripts for the force constants and sums", "known_error": "In our tests of r²SCAN, 11 of 136 crystals with a measured structure had an imaginary mode, and in 7 crystals whose lowest mode was at 20i to 73i cm⁻¹, VASP's lay within 9 cm⁻¹ of it."}, "notes": ["The electrons are smeared by 0.15 eV, which weakens any anomaly that comes from the Fermi surface.", "In a metal an imaginary mode can depend on the functional: in our test on a compound without moments, one of about 70i cm⁻¹ in r²SCAN was a real 75 in PBEsol.", "The k-points can move a metal's low modes far: in our tests a denser mesh raised one by half in one metal, and made a large imaginary one real in another.", "The values leave out spin–orbit coupling."], "caution": "Some of these results are doubtful; see the notes after them.", "structure": {"cell": {"a": 3.771, "b": 14.245, "c": 5.855}, "sites": [["Hg", "4a", 0, 0, 0], ["Sn", "4c", 0, 0.3249, 0.25], ["S", "4c", 0, 0.7001, 0.25]], "relaxed_in": "r²SCAN+rVV10", "starting_structure": "a calculated one from the Alexandria database"}, "values": {"conductivity_W_per_m_K": null}, "ground_state": {"method": "r²SCAN+rVV10", "program": "our DFT code", "energy_above_hull_meV_per_atom": 83, "magnetic_order": "none"}, "notes_on_the_results": {"notes": ["No conductivity was calculated, since the Boltzmann equation needs every phonon to be real.", "The imaginary modes weren't calculated again with more k-points, although too few can make one where the bands are steep.", "There are imaginary modes at 3 of the 6 wavevectors that were calculated. The lowest calculated mode is 98i cm⁻¹ at Γ. It has 77% of its kinetic energy on S and 22% on Sn, and moves the atoms mostly along c. S moves furthest. So the crystal, as calculated, would distort at 0 K, unless zero-point motion prevents it. Heat can make such a structure stable, which harmonic phonons can't show."]}, "run_times": {"this_property": ["Our DFT code, r²SCAN+rVV10 single point, 31 runs: from 12 s (6 atoms, 768 k-points) to 85 s (12 atoms, 384 k-points) on 16 vCPUs, summing to 21 min.", "phonopy, phonon spectrum and thermal properties from given force constants (6 atoms): 1 s on 4 vCPUs (Intel Xeon).", "phonopy, phonon density of states from given force constants (6 atoms): 2 s on 4 vCPUs (Intel Xeon).", "Together these used 5.6 vCPU-hours."]}}